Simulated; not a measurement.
{"formula": "Ba2ZrW2N6", "space_group": "R-3m", "property": "elastic stiffness", "method": {"name": "r²SCAN, from the stresses under small strains with the atoms relaxed, at 0 K", "program": "dft", "known_error": "In our tests of r²SCAN on semiconductors and insulators without moments, the bulk modulus was typically 6% from the measured one (167 crystals), and the shear modulus 4%, mostly too high (57)."}, "notes": ["The values leave out spin–orbit coupling.", "The remaining notes are on the crystal's structure and ground state.", "The gap in r²SCAN is typically 20 to 30% too narrow, by our tests."], "caution": "Some of these results are doubtful; see the notes after them.", "values": {"bulk_modulus_GPa": null, "shear_modulus_GPa": null, "young_modulus_GPa": null, "poisson_ratio": null, "elastically_stable": null, "elastic_constants_GPa": null, "density_g_per_cm3": 6.87}, "structure": {"cell": {"a": 6.132, "c": 18.207}, "sites": [["Ba", "6c", 0, 0, 0.2268], ["Zr", "3a", 0, 0, 0], ["W", "6c", 0, 0, 0.4266], ["N", "18h", 0.1653, 0.8347, 0.0726]], "relaxed_in": "r²SCAN", "starting_structure": "a calculated one from the Alexandria database"}, "ground_state": {"method": "r²SCAN", "program": "dft", "energy_above_hull_meV_per_atom": 39, "magnetic_order": "none"}, "notes_on_the_results": {"notes": ["A strain of about 1% moves atoms by up to 0.52 Å, and that cell ends about 16 meV per atom below the relaxed crystal. So the crystal is unstable, or only a small barrier keeps it from a lower structure, and there are no reliable elastic constants. Atoms of the site N move furthest, one of them roughly along [1−1−1], under the strain ε₁ = −0.3%, ε₂ = −0.7%, ε₆ = −0.9% (x along a and y in the plane of a and b).", "A linear fit to the stresses all the same gives, in GPa, C₁₁ = 121, C₁₂ = 85.6, C₁₃ = 53.3, C₃₃ = 164, C₄₄ = −54.5, C₁₄ = −70.2 (atoms relaxed under strains of about 1%, x along a and y in the plane of a and b). By those the crystal would be mechanically unstable, but such a fit can't show that it is. These numbers may be far off, and don't count as results.", "That fit includes the lower structure's stress, so its numbers aren't this crystal's."]}, "run_times": {"this_property": ["r²SCAN relaxation in a fixed cell for the elastic constants, 4 runs (11 atoms, 100 k-points): from 15 s (8 steps) to 17 s (9 steps) on 16 vCPUs (AMD EPYC), summing to 64 s."]}}